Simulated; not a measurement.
{"what": "The least recoil energy that knocks F off a surface, as in sputtering and in the ion step of plasma atomic layer etching", "surface": "bare Al(111), then modified (added F: 6 in the cell, or 7.3 per nm²)", "kick": "It's given to the F atom, along the outward normal.", "series": "Other records change the material, its ending, the modifier, its coverage, the kicked atoms or the angle.", "method": "Born–Oppenheimer molecular dynamics in plane-wave PAW DFT, with r²SCAN in VASP, a cutoff of 400 eV and no dipole correction. It has a shifted 2×2 mesh, Gaussian smearing of 0.2 eV, whose free energy it follows, and the PAW files Al and F.", "search": "The kicked atoms are given one common velocity, and the rest start still, at 0 K. Velocity Verlet moves them on VASP's forces, with no thermostat and a time step that keeps each move under about 0.1 Å. As bonds stretch, the electrons are solved again from spin-polarised starts, and a lower state is taken. A trial near the threshold then goes back to about where that state became the lower. The energy that it still gains is added to the outward motion of the kicked atoms and their ligands. A trial ends once the leading atom has turned back, or has come clear, with whatever it carries, by 2.5 Å more than the covalent radii's sum and at least 4 Å, or by 0.8 Å less once it's over the whole slab and pulled by under 0.2 eV/Å. One that does neither in 1.6 ps or 700 steps, or that nears the slab's next image, counts as not leaving. One that is clear counts as leaving if it has energy to spare. That is its kinetic energy along the normal, less the binding that remains and the numerical drift of the total energy, of which a hot molecule, or one with atoms that weren't kicked, is charged only its rise's share. The binding comes from the slab and the fragment calculated apart, each neutral and as it stands. Kicks are tried until one that takes it off and one that doesn't lie within 6%. That assumes that a stronger kick never does less, which can fail where the atom runs into others or can take them with it. Where that seemed likely, a weaker kick was tried too.", "limits": "This is one site and one direction, and counts only the first flight. What leaves is taken to be neutral, and the electrons stay in their lowest state that was found. Their total spin is free to change, which a real flight may be too quick for, and would then cost more. There are no vibrations, which would spread the threshold, and no spin–orbit coupling, which would lower it for a heavy open-shell atom. It isn't the ion energy at which sputtering begins, since an ion passes on only part of its energy, and that has to be turned outwards.", "check_against_measurements": "Three thresholds in r²SCAN were checked against electron-beam damage. A threshold's largest part is the energy to free an atom, which was checked by 24 elements' cohesive energies, without zero-point or spin–orbit terms. In r²SCAN those are a mean of 0.36 eV (6%) off, and the differences between elements 0.51 eV (25%), of which 94% have the right sign. The three thresholds meet the marks that were set beforehand, but those differences miss theirs, of 20%, so a comparison between elemental solids is rough. Its bonds to other elements weren't checked.", "slab": "Al₆₀F₆, over 83 Å². The slab was cut from the bulk crystal, with 5 atomic layers. The lowest 2 are held at the bulk's places. The modified layer is the lowest, in r²SCAN+rVV10 in our DFT code, of those that learned potentials proposed after 8,640 trial structures. A plasma leaves a layer that is less ordered, and often thicker. Its lattice is r²SCAN+rVV10's, from our DFT code. Its free atoms were relaxed in r²SCAN in VASP, to a largest force of 0.03 eV/Å.", "threshold_in_r²SCAN": {"eV": 8.17, "between_eV": [7.804, 8.233], "found": "where the spare energy vanishes, by interpolation", "the_F_leaves_just_above_it_as": "F", "ratio_to_the_frozen_removal_energy": 1.17}, "the_kicked_atoms": {"about": "In r²SCAN, before the kick. Bonds are judged by distance, up to 1.25 times the covalent radii's sum, but none is counted between a compound's cations, and only one for an H on a non-metal. Bader's charges scatter by about 0.1 e between like atoms.", "kicked_mass_Da": 19.0, "depth_of_the_F_under_the_highest_atom_Å": 0.0, "bonds_to_the_rest_Å": {"F–Al": [1.63]}, "Bader_charges_e": {"the_kicked_F": -0.83, "mean_of_the_atoms_that_hold_it": {"Al": 2.52}}}, "frozen_removal_energy": {"about": "The energy to take the kicked atoms far away with every atom frozen, theirs and the slab's, as single points on the r²SCAN structure. The slab and the free atoms are each neutral, and each the lowest that a few starting spins led to. The other methods start from r²SCAN's electronic states, and only rVV10 has long-range dispersion. Nothing relaxes, so it's more than a desorption energy.", "eV": {"r²SCAN": 7.01, "r²SCAN+rVV10": 7.02, "PBEsol": 7.24, "RPBE": 6.73}, "the_methods": "agree that it costs energy", "spread_eV": 0.51, "spread_%_of_r²SCAN's": 7.3, "moments_in_r²SCAN_μB": {"free F": 1, "the slab that is left": 0.88}, "note": "The slab that is left has 0.9 μB in PBEsol and 0.9 μB in RPBE."}, "trials_in_r²SCAN": [{"kick_eV": 7.804, "outcome": "F comes clear, but would fall back", "after_fs": 88, "steps_calculated": 40, "highest_rise_Å": 3.35, "kinetic_energy_along_the_normal_eV": 0.36, "binding_that_remains_eV": 0.83, "spare_eV": -0.4, "gained_by_changes_of_spin_state_eV": 0.17, "drift_of_the_total_energy_%_of_the_kick": -0.9}, {"kick_eV": 8.233, "outcome": "F leaves", "after_fs": 58, "steps_calculated": 39, "highest_rise_Å": 2.99, "kinetic_energy_along_the_normal_eV": 1.17, "binding_that_remains_eV": 1.02, "spare_eV": 0.07, "gained_by_changes_of_spin_state_eV": 0.2, "drift_of_the_total_energy_%_of_the_kick": 1.0}, {"kick_eV": 10.11, "outcome": "F leaves", "after_fs": 38, "steps_calculated": 41, "highest_rise_Å": 2.76, "kinetic_energy_along_the_normal_eV": 3.52, "binding_that_remains_eV": 1.03, "spare_eV": 2.42, "gained_by_changes_of_spin_state_eV": 0.01, "drift_of_the_total_energy_%_of_the_kick": 0.7}], "least_energy_of_a_particle_that_could_give_the_kick": {"about": "By the kinematics of one elastic head-on collision, from the r²SCAN threshold. They hold only for one direct hit from behind the atom, as by an electron that has crossed a thin foil, and aren't thresholds for a plasma's ions.", "an_ion_eV": {"He": 14.2, "Ne": 8.18, "Ar": 9.35, "Kr": 13.6, "Xe": 18.5}, "an_electron_keV": 66.4}, "tests_of_the_method": {"The frozen removal energy in r²SCAN on a shifted 4×4 mesh": {"eV": 7.0, "difference_eV": 0.0, "difference_%": 0.0}}, "structure": {"about": "In Å, with atoms counted from 0.", "cell": [[9.77, 0.0, 0.0], [-4.885, 8.461, 0.0], [0.0, 0.0, 27.8]], "symbols": ["Al", "Al", "Al", "Al", "Al", "Al", "Al", "Al", "Al", "Al", "Al", "Al", "Al", "Al", "Al", "Al", "Al", "Al", "Al", "Al", "Al", "Al", "Al", "Al", "Al", "Al", "Al", "Al", "Al", "Al", "Al", "Al", "Al", "Al", "Al", "Al", "Al", "Al", "Al", "Al", "Al", "Al", "Al", "Al", "Al", "Al", "Al", "Al", "Al", "F", "F", "Al", "Al", "Al", "Al", "Al", "Al", "Al", "Al", "Al", "Al", "Al", "F", "F", "F", "F"], "positions": [[-1.628, 2.82, 2.0], [-1.628, 5.64, 2.0], [-4.071, 7.051, 2.0], [0.814, 1.41, 2.0], [0.814, 4.23, 2.0], [3.256, 0.0, 2.0], [3.256, 2.82, 2.0], [3.256, 5.64, 2.0], [0.814, 7.051, 2.0], [5.699, 1.41, 2.0], [5.699, 4.23, 2.0], [8.141, 0.0, 2.0], [-0.814, 1.41, 4.303], [-0.814, 4.23, 4.303], [-3.256, 5.64, 4.303], [1.628, 0.0, 4.303], [1.628, 2.82, 4.303], [-0.814, 7.051, 4.303], [4.071, 1.41, 4.303], [4.071, 4.23, 4.303], [1.628, 5.64, 4.303], [6.513, 0.0, 4.303], [6.513, 2.82, 4.303], [4.071, 7.051, 4.303], [-0.006, -0.007, 6.688], [-0.012, 2.818, 6.716], [-2.461, 4.216, 6.688], [-2.458, 7.049, 6.673], [2.436, 1.408, 6.707], [-0.007, 5.635, 6.67], [4.871, -0.009, 6.688], [4.881, 2.82, 6.671], [2.431, 4.216, 6.657], [2.447, 7.034, 6.688], [7.33, 1.391, 6.67], [4.873, 5.623, 6.701], [-4.073, 7.015, 9.067], [0.812, 1.417, 9.052], [-1.665, 2.829, 9.059], [-1.64, 5.651, 9.021], [3.276, 0.004, 9.025], [0.84, 4.244, 9.072], [0.849, 7.024, 9.06], [5.711, 1.43, 9.02], [8.127, -0.027, 9.065], [5.67, 4.246, 9.23], [-3.216, 2.847, 11.571], [-3.088, 5.74, 11.551], [6.495, 0.066, 11.376], [-3.169, 5.692, 13.602], [-3.563, 4.336, 16.081], [3.25, 2.863, 9.064], [3.262, 5.638, 9.085], [-3.931, 4.456, 14.497], [1.668, 0.072, 11.37], [-0.79, 1.452, 11.387], [1.656, 2.884, 11.39], [-0.792, 4.228, 11.311], [2.949, 5.686, 13.158], [4.132, -1.328, 11.33], [4.13, 7.136, 11.373], [4.059, 1.459, 11.296], [-3.618, 3.06, 13.558], [1.855, 6.23, 14.279], [-5.604, 4.855, 14.274], [2.317, 4.116, 12.62]], "held_atoms": [0, 1, 2, 3, 4, 5, 6, 7, 8, 9, 10, 11, 12, 13, 14, 15, 16, 17, 18, 19, 20, 21, 22, 23], "kicked_atoms": [50], "direction_of_the_kick": [0, 0, 1], "moves_of_over_0.2_Å_by_the_end_of_the_trial_at_8.233_eV": {"F 49": [-0.01, -0.14, 0.37], "F 50": [-0.3, 0.09, 2.99], "Al 53": [0.08, 0.0, 0.63], "Al 58": [0.14, -0.09, 0.16], "F 62": [0.02, 0.14, 0.43]}}, "run_times": ["r²SCAN relaxation in VASP (66 atoms): 1,501 s on 32 vCPUs (AMD EPYC).", "single point in VASP (r²SCAN), 7 runs (65 to 66 atoms): 202 to 1,403 s each on 32 vCPUs (AMD EPYC).", "single points of a free atom or molecule in VASP, in several spin states (r²SCAN) (1 atoms): 45 s on 16 vCPUs (AMD EPYC).", "a leg of a r²SCAN trajectory in VASP, 5 runs (66 atoms): 2,549 to 8,092 s each on 32 vCPUs (AMD EPYC).", "single points in VASP (r²SCAN, r²SCAN+rVV10, PBEsol, RPBE), 2 runs (65 to 66 atoms): 265 to 609 s each on 32 vCPUs (AMD EPYC, Intel Xeon).", "single points of a free atom or molecule in VASP, in several spin states (r²SCAN, r²SCAN+rVV10, PBEsol, RPBE) (1 atoms): 59 s on 16 vCPUs (AMD EPYC).", "r²SCAN single point in VASP, with Bader's charges by critic2 (66 atoms): 211 s on 32 vCPUs (AMD EPYC)."]}